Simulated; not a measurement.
{"defect": "a vacancy of Si", "place": "2.1 Å into the Si₀.₇₅Ge₀.₂₅ from interface 1, the (001) interface of Si₀.₇₅Ge₀.₂₅ under Si", "stack": "Si on Si₀.₇₅Ge₀.₂₅(001)", "series": ["the vacancy at site 102 in a stack of Si₀.₇₅Ge₀.₂₅ on Si(001), and in stacks of the same bonding, by the lattice in the plane"], "model": "The clean cell has 240 atoms and is 12.3 × 12.3 Å in the plane. It repeats 16 Å of Si₀.₇₅Ge₀.₂₅ and 16 Å of Si, with no vacuum. The cell is a coherent (001) superlattice of 16 Å of Si₀.₇₅Ge₀.₂₅ and 16 Å of Si, with Si₀.₇₅Ge₀.₂₅'s r²SCAN lattice constant in the plane (a = 5.495 Å). The Si is stretched by 0.9%. The alloy is quasi-random, with nearly its mean composition in each plane, and its band edges are those of a small cell that was chosen to match larger random ones'. It was built from the ideal lattices, and r²SCAN relaxed its atoms and, with the alloy ordered, its period.", "method": "Plane-wave PAW DFT in our DFT code, with waves that fade out about a cutoff of 510 eV and end at 561, the one k-point (¼, ¼, ¼) and 0.01 eV of Gaussian smearing. The meta-GGA r²SCAN and the screened hybrid HSE06 each relaxed all the atoms, at a fixed lattice. The learned potential PET-MAD, which knows no charge, relaxed 64 starts near this site and proposed 28 forms. Rough neutral single points, and then the relaxed states' orbitals, suggested which charges could be stable with the Fermi level between about -0.2 and 1.1 eV on HSE06's scale below. No charge past ±4 was tried, nor past ±2 in a cell that differs from the clean one only by an O atom or an added H. r²SCAN relaxed the likeliest forms, and some that were built by rule, with the charge +2, +1, 0, −1, −2, −3 or −4. In each charge that it held, it also relaxed any new form among the lowest two that another learned potential found from those forms and 32 or more distortions. That search had two rounds, whose starts and forms are counted together, repeats included. The second had more and other distortions, and handed up to twice as many forms to r²SCAN. HSE06 relaxed the lowest of them and further starts, with the charge +2, +1, 0, −1 or −2. Each charge's lowest state was then solved again, in every functional, with a free spin and a search for lower electronic states. A charge counts only if it stays at the defect. Its periodic images are removed by this study's own solution of Komsa and Pasquarello's model, with a Gaussian charge and a fitted dipole between layers of calculated permittivity, lined up at the far atoms. As a check, HSE06 relaxed each state again in a cell of twice the area, without that search. A layer's band edges are calculated apart, in the same functional on a k-mesh, and lined up by the potential at its inner atoms. They are the bulk material's, and lack a thin layer's confinement, though a monolayer's are those of the lone sheet. A crystal's have r²SCAN's shift from spin–orbit coupling, which nothing else has, and a glass's lie in the tails of its bands. No energy has vibrations or temperature.", "known_errors": "Against 10 measured levels of dangling bonds at Si and SiC under SiO₂, HSE06 was 0.58 eV off on average (28% of the gap). That failed our check, as it did no better between like cases than predicting no change. On Si its +1/0 levels were on average 0.31 eV too low (28%), and its 0/−1 levels 0.13 eV too high (12%). On SiC those of a C adatom over a second-layer C, which may not be the measured centre, were 2.01 eV too high (62%). Against 46 measured levels of main-group defects in bulk crystals, placed in the middle of such stacks' channels, HSE06 gave a value for 43, and was 0.13 eV off on average (7% of the gap). That missed our marks, but beat predicting no change between like cases. Against 24 measured levels of transition metals placed likewise, HSE06 was 0.18 eV off on average (13% of the gap). That passed our check. Against 7 measured valence offsets of heterojunctions, HSE06 was 0.12 eV off on average (23% of their size). That missed our marks, but beat predicting no change between like cases. HSE06's isotropic hyperfine couplings were a median of 22% from 9 measured ones. That missed our marks, but beat predicting no change between like cases. A 4×4 k-mesh moved r²SCAN's formation energies of seven defects by up to 0.03 eV (about 1%) in a stack on Si that is 12 Å wide, and a Si vacancy's by 0.18 eV (about 5%) in one of 11 Å. The search for forms had one round unless the method says two, and it can miss a lower one, above all in a glass. After one round, a harder search put some charge over 0.1 eV lower in r²SCAN in 18 of 70 random defects, by 0.55 eV on average (19% of those formation energies) and up to 1.3. After two, a third round did so in 8 of 50 others, by 0.47 eV on average (23% of those formation energies) and up to 1.0. A state with fewer than two unpaired electrons had our DFT code's light search for lower electronic states, and its standard one lowered none of 180 such states. In 139 defects, VASP's r²SCAN levels on the same structures differed by 0.02 eV on average (0.8% of the first layer's HSE06 gap).", "notes": ["In r²SCAN charge +2 lies 0.23 eV lower, by its relaxation alone, once the defect has moved to a site nearby, which isn't counted here.", "In r²SCAN charge +1 lies 0.22 eV lower, by its relaxation alone, once the defect has moved to a site nearby, which isn't counted here.", "In r²SCAN charge 0 lies 0.20 eV lower, by its relaxation alone, once the defect has moved to a site nearby, which isn't counted here.", "In r²SCAN charge −1 lies 0.59 eV lower, by its relaxation alone, once the defect has moved to a site nearby, which isn't counted here.", "In HSE06 the conduction band of Si reaches into the gap of Si₀.₇₅Ge₀.₂₅, to 0.82 eV, so a level or a Fermi level over that lies in that band.", "At a level outside the gap of Si₀.₇₅Ge₀.₂₅, one of the two charges would in time give its carrier to those bands. It stays at the defect here, since this thin cell's gap is wider or its own atoms hold it."], "conventions": "Edges, levels and orbitals count from each functional's own valence edge of Si₀.₇₅Ge₀.₂₅, where that layer comes nearest to the defect. A formation energy has the Fermi level there, and exchanges atoms with Si. A solid element has its r²SCAN structure, a dense k-mesh, and no spin unless it's Cr, Mn, Fe, Co or Ni. Atoms keep their numbers in the clean stack. The near atoms' places count from the defect's centre, with z across the layers. Each is at its periodic image nearest that, so a bond may cross the cell's edge. An IAO charge is an atom's charge in our DFT code's intrinsic atomic orbitals. A distortion includes any shift of whole layers against each other, which so small a cell can exaggerate.", "the_site_in_the_clean_stack_in_HSE06": {"atoms": [{"atom": "Si102", "bonds_angstrom": ["Si 2.363", "Si 2.369", "Si 2.369", "Si 2.369"], "bond_angles_degrees": [108.7, 108.9, 109.7, 109.7, 109.8, 109.9], "iao_charge": 0.0}], "distances_between_its_neighbours_angstrom": [3.85, 3.85, 3.87, 3.87, 3.87, 3.88]}, "band_edges_eV": {"HSE06": {"Si₀.₇₅Ge₀.₂₅": {"valence": 0.0, "conduction": 1.01}, "Si": {"valence": -0.16, "conduction": 0.82}}, "HISS": {"Si₀.₇₅Ge₀.₂₅": {"valence": 0.0, "conduction": 1.27}, "Si": {"valence": -0.18, "conduction": 1.07}}, "TASK": {"Si₀.₇₅Ge₀.₂₅": {"valence": 0.0, "conduction": 0.94}, "Si": {"valence": -0.14, "conduction": 0.71}}, "r²SCAN": {"Si₀.₇₅Ge₀.₂₅": {"valence": 0.0, "conduction": 0.67}, "Si": {"valence": -0.14, "conduction": 0.47}}, "G₀W₀ from HSE06, in the bulk crystal, on HSE06's scale, with no like correction to the defect's levels": {"known_error": "G₀W₀'s edges aren't shown to be better than the hybrids'. It has no vertex terms or vibrations, its gap of Si is 1.41 eV, or 26% over the 1.12 measured at room temperature, and a start from r²SCAN made seven crystals' gaps 6 to 15% narrower.", "Si₀.₇₅Ge₀.₂₅": {"valence": -0.55, "conduction": 0.72}, "Si": {"valence": -0.71, "conduction": 0.55}}}, "lowest held charges as the Fermi level rises through the gap of Si₀.₇₅Ge₀.₂₅": {"HSE06": ["+1", "0", "−1", "−2"], "HISS": ["+1", "0", "−1", "−2"], "TASK": ["0", "−1", "−2"], "r²SCAN": ["0", "−1", "−2"]}, "charge_transition_levels": [{"charges": "+2/+1", "eV": {"HSE06": -0.12, "HISS": -0.04, "TASK": -0.27, "r²SCAN": -0.21}, "against Si₀.₇₅Ge₀.₂₅": {"under the valence edge": ["HSE06", "HISS", "TASK", "r²SCAN"]}, "in_HSE06": {"both_charges_can_be_the_lowest": true, "mass_weighted_distortion_angstrom_root_u": 4.3, "from the edges of Si₀.₇₅Ge₀.₂₅, eV": {"over_valence": -0.12, "under_conduction": 1.13}, "from the edges of Si, eV": {"over_valence": 0.04, "under_conduction": 0.94}, "at the fixed atoms of charge +2": {"vertical_level_eV": 0.0, "relaxation_energy_eV": 0.12}, "eV in a cell of twice the area": -0.12}}, {"charges": "+1/0", "eV": {"HSE06": 0.04, "HISS": 0.33, "TASK": -0.15, "r²SCAN": -0.07}, "against Si₀.₇₅Ge₀.₂₅": {"in the gap": ["HSE06", "HISS"], "under the valence edge": ["TASK", "r²SCAN"]}, "in_HSE06": {"both_charges_can_be_the_lowest": true, "mass_weighted_distortion_angstrom_root_u": 5.4, "from the edges of Si₀.₇₅Ge₀.₂₅, eV": {"over_valence": 0.04, "under_conduction": 0.97}, "from the edges of Si, eV": {"over_valence": 0.2, "under_conduction": 0.78}, "at the fixed atoms of charge +1": {"vertical_level_eV": 0.14, "relaxation_energy_eV": 0.11}, "at the fixed atoms of charge 0": {"vertical_level_eV": -0.27, "relaxation_energy_eV": 0.3}, "eV in a cell of twice the area": 0.0}}, {"charges": "0/−1", "eV": {"HSE06": 0.48, "HISS": 0.62, "TASK": 0.4, "r²SCAN": 0.31}, "against Si₀.₇₅Ge₀.₂₅": {"in the gap": ["HSE06", "HISS", "TASK", "r²SCAN"]}, "in_HSE06": {"both_charges_can_be_the_lowest": true, "mass_weighted_distortion_angstrom_root_u": 3.4, "from the edges of Si₀.₇₅Ge₀.₂₅, eV": {"over_valence": 0.48, "under_conduction": 0.53}, "from the edges of Si, eV": {"over_valence": 0.64, "under_conduction": 0.34}, "at the fixed atoms of charge 0": {"vertical_level_eV": 0.67, "relaxation_energy_eV": 0.2}, "at the fixed atoms of charge −1": {"vertical_level_eV": 0.37, "relaxation_energy_eV": 0.11}, "eV in a cell of twice the area": 0.48}}, {"charges": "−1/−2", "eV": {"HSE06": 0.6, "HISS": 0.93, "TASK": 0.44, "r²SCAN": 0.4}, "against Si₀.₇₅Ge₀.₂₅": {"in the gap": ["HSE06", "HISS", "TASK", "r²SCAN"]}, "in_HSE06": {"both_charges_can_be_the_lowest": true, "mass_weighted_distortion_angstrom_root_u": 7.3, "note": "The two charges differ in their bonds, so the distortion and any relaxation energy include that rebonding, which may have a barrier.", "from the edges of Si₀.₇₅Ge₀.₂₅, eV": {"over_valence": 0.6, "under_conduction": 0.4}, "from the edges of Si, eV": {"over_valence": 0.77, "under_conduction": 0.21}, "at the fixed atoms of charge −1": {"vertical_level_eV": 1.0, "relaxation_energy_eV": 0.39}, "at the fixed atoms of charge −2": {"vertical_level_eV": 0.49, "relaxation_energy_eV": 0.12}, "eV in a cell of twice the area": 0.59}}], "U = E(q+1) + E(q−1) − 2E(q), in eV, by q": {"+1": {"HSE06": 0.16, "HISS": 0.37, "TASK": 0.12, "r²SCAN": 0.15}, "0": {"HSE06": 0.44, "HISS": 0.29, "TASK": 0.55, "r²SCAN": 0.37}, "−1": {"HSE06": 0.13, "HISS": 0.32, "TASK": 0.03, "r²SCAN": 0.1}}, "charge_states": [{"charge": "+2", "formation_energy_eV": {"HSE06": 4.39, "HISS": 4.62, "r²SCAN": 4.34}, "in_HSE06": {"net_spin_moment_mu_B": 0, "atoms": [{"atom": "Si117", "bonds_angstrom": {"Si121": 2.354, "Si127": 2.355, "Ge106": 2.405}, "bond_angles_degrees": [109.5, 109.9, 110.7], "iao_charge": 0.04, "iao_charge_in_the_clean_stack": 0.02}, {"atom": "Si112", "bonds_angstrom": {"Si130": 2.345, "Si110": 2.352, "Si122": 2.353}, "bond_angles_degrees": [110.7, 111.4, 112.0], "iao_charge": 0.04, "iao_charge_in_the_clean_stack": 0.0}, {"atom": "Si97", "bonds_angstrom": {"Si82": 2.334, "Si107": 2.349, "Si87": 2.355}, "bond_angles_degrees": [111.2, 111.5, 113.9], "iao_charge": 0.05, "iao_charge_in_the_clean_stack": 0.0}, {"atom": "Si92", "bonds_angstrom": {"Si109": 2.332, "Si90": 2.344, "Si81": 2.35}, "bond_angles_degrees": [111.3, 111.7, 112.0], "iao_charge": 0.03, "iao_charge_in_the_clean_stack": 0.0}], "distances_across_the_defect_angstrom": {"Si117–Si112": 3.88, "Si117–Si92": 3.93, "Si117–Si97": 3.93, "Si112–Si92": 4.0, "Si112–Si97": 4.02, "Si97–Si92": 4.02}, "largest_move_of_a_host_atom_angstrom": {"within 5 Å": 0.1, "beyond": 0.03}, "localised_orbitals": [{"eV": 0.08, "spin": "both", "filling": 0.0, "share_on_the_near_atoms": 0.61, "largest_shares": {"Si112": 0.19, "Si97": 0.13, "Si92": 0.08, "Si117": 0.04}}, {"eV": 0.12, "spin": "both", "filling": 0.0, "share_on_the_near_atoms": 0.64, "largest_shares": {"Si117": 0.19, "Si92": 0.14, "Si112": 0.1, "Si127": 0.03}}, {"eV": 0.14, "spin": "both", "filling": 0.0, "share_on_the_near_atoms": 0.62, "largest_shares": {"Si97": 0.19, "Si92": 0.1, "Si117": 0.1, "Si112": 0.04}}], "included_correction_for_periodic_images_eV": 0.15, "near_atoms_angstrom": {"Si117": [0.61, -1.8, 1.4], "Si112": [-0.62, 1.87, 1.43], "Si92": [-1.89, -0.65, -1.4], "Si97": [1.93, 0.61, -1.41], "Si82": [1.21, 2.42, -2.7], "Si109": [-3.63, -1.24, 0.03], "Si110": [-1.25, 3.63, 0.01], "Ge106": [1.22, -3.65, -0.02], "Si127": [2.45, -1.17, 2.72], "Si90": [-2.45, 1.22, -2.7], "Si121": [-1.22, -2.42, 2.74], "Si81": [-1.2, -2.45, -2.74], "Si107": [3.67, 1.24, 0.04], "Si122": [1.26, 2.45, 2.72], "Si130": [-2.43, 1.2, 2.77], "Si87": [2.43, -1.26, -2.75], "Ge72": [-0.61, 1.81, -4.11]}}, "change of HSE06's formation energy in a cell of twice the area, eV": 0.05}, {"charge": "+1", "formation_energy_eV": {"HSE06": 4.27, "HISS": 4.59, "r²SCAN": 4.13}, "in_HSE06": {"net_spin_moment_mu_B": 1, "atoms": [{"atom": "Si117", "bonds_angstrom": {"Si127": 2.38, "Ge106": 2.413, "Si121": 2.451}, "bond_angles_degrees": [101.9, 102.2, 107.6], "iao_charge": 0.0, "iao_charge_in_the_clean_stack": 0.02}, {"atom": "Si112", "bonds_angstrom": {"Si130": 2.335, "Si110": 2.338, "Si122": 2.356}, "bond_angles_degrees": [109.5, 110.2, 110.3], "iao_charge": -0.07, "iao_charge_in_the_clean_stack": 0.0}, {"atom": "Si97", "bonds_angstrom": {"Si87": 2.377, "Si107": 2.384, "Si82": 2.432}, "bond_angles_degrees": [100.9, 102.5, 109.4], "iao_charge": -0.03, "iao_charge_in_the_clean_stack": 0.0}, {"atom": "Si92", "bonds_angstrom": {"Si109": 2.316, "Si90": 2.327, "Si81": 2.339}, "bond_angles_degrees": [113.6, 115.8, 115.9], "iao_charge": 0.13, "iao_charge_in_the_clean_stack": 0.0}], "distances_across_the_defect_angstrom": {"Si117–Si97": 3.17, "Si117–Si112": 3.74, "Si112–Si97": 3.79, "Si117–Si92": 3.91, "Si97–Si92": 3.93, "Si112–Si92": 4.15}, "largest_move_of_a_host_atom_angstrom": {"within 5 Å": 0.35, "beyond": 0.14}, "hirshfeld_spins": {"Si112": 0.45}, "hyperfine_couplings_MHz": [{"atom": "Si112", "isotope": "Si-29", "isotropic": -282.9, "principal_values": [-396.0, -226.7, -226.0]}, {"atom": "Si97", "isotope": "Si-29", "isotropic": -68.7, "principal_values": [-79.8, -64.2, -62.1]}, {"atom": "Si117", "isotope": "Si-29", "isotropic": -44.3, "principal_values": [-49.9, -42.6, -40.5]}, {"atom": "Si110", "isotope": "Si-29", "isotropic": -2.4, "principal_values": [-7.7, -0.8, 1.3]}], "localised_orbitals": [{"eV": 0.23, "spin": "down", "filling": 0.0, "share_on_the_near_atoms": 0.6, "largest_shares": {"Si92": 0.32}}, {"eV": 0.26, "spin": "up", "filling": 0.0, "share_on_the_near_atoms": 0.6, "largest_shares": {"Si92": 0.35}}, {"eV": 0.48, "spin": "up", "filling": 0.0, "share_on_the_near_atoms": 0.64, "largest_shares": {"Si117": 0.21, "Si97": 0.19, "Si121": 0.06, "Si82": 0.05}}], "included_correction_for_periodic_images_eV": 0.04, "near_atoms_angstrom": {"Si117": [0.7, -1.6, 1.13], "Si97": [1.73, 0.36, -1.13], "Si112": [-0.64, 1.88, 1.41], "Si92": [-2.03, -0.71, -1.52], "Si82": [1.18, 2.26, -2.55], "Si121": [-1.12, -2.31, 2.61], "Si127": [2.45, -1.16, 2.68], "Si107": [3.63, 1.2, 0.04], "Si87": [2.43, -1.27, -2.71], "Ge106": [1.25, -3.65, -0.02], "Si109": [-3.66, -1.23, 0.05], "Si110": [-1.28, 3.67, 0.04], "Si90": [-2.48, 1.24, -2.72], "Si122": [1.23, 2.48, 2.72], "Si130": [-2.42, 1.26, 2.78], "Si81": [-1.2, -2.5, -2.76], "Ge72": [-0.6, 1.78, -4.07]}}, "change of HSE06's formation energy in a cell of twice the area, eV": 0.05, "higher_forms_without_the_electronic_search": {"r²SCAN": [{"eV_higher": 0.04, "net_spin_moment_mu_B": 1}]}}, {"charge": "0", "formation_energy_eV": {"HSE06": 4.31, "HISS": 4.92, "r²SCAN": 4.06}, "in_HSE06": {"net_spin_moment_mu_B": 0, "atoms": [{"atom": "Si117", "bonds_angstrom": {"Si127": 2.361, "Ge106": 2.41, "Si121": 2.502}, "bond_angles_degrees": [99.0, 99.6, 107.4], "iao_charge": 0.0, "iao_charge_in_the_clean_stack": 0.02}, {"atom": "Si112", "bonds_angstrom": {"Si130": 2.35, "Si110": 2.353, "Si122": 2.485}, "bond_angles_degrees": [101.0, 101.4, 107.5], "iao_charge": -0.04, "iao_charge_in_the_clean_stack": 0.0}, {"atom": "Si97", "bonds_angstrom": {"Si107": 2.369, "Si87": 2.377, "Si82": 2.49}, "bond_angles_degrees": [98.9, 99.8, 108.9], "iao_charge": -0.01, "iao_charge_in_the_clean_stack": 0.0}, {"atom": "Si92", "bonds_angstrom": {"Si109": 2.342, "Si90": 2.353, "Si81": 2.494}, "bond_angles_degrees": [101.3, 101.9, 107.6], "iao_charge": -0.03, "iao_charge_in_the_clean_stack": 0.0}], "distances_across_the_defect_angstrom": {"Si117–Si97": 2.95, "Si112–Si92": 3.13, "Si117–Si92": 3.57, "Si117–Si112": 3.57, "Si97–Si92": 3.58, "Si112–Si97": 3.59}, "largest_move_of_a_host_atom_angstrom": {"within 5 Å": 0.46, "beyond": 0.18}, "localised_orbitals": [{"eV": 0.7, "spin": "both", "filling": 0.0, "share_on_the_near_atoms": 0.63, "largest_shares": {"Si92": 0.19, "Si112": 0.18, "Si81": 0.06, "Si122": 0.05}}, {"eV": 0.83, "spin": "both", "filling": 0.0, "share_on_the_near_atoms": 0.61, "largest_shares": {"Si117": 0.17, "Si97": 0.17, "Si121": 0.06, "Si82": 0.06}}], "included_correction_for_periodic_images_eV": 0.0, "near_atoms_angstrom": {"Si117": [0.81, -1.56, 1.06], "Si97": [1.76, 0.28, -1.04], "Si92": [-1.77, -0.36, -1.1], "Si112": [-0.78, 1.64, 1.11], "Si82": [1.18, 2.22, -2.49], "Si121": [-1.07, -2.29, 2.55], "Si81": [-1.18, -2.29, -2.56], "Si122": [1.12, 2.34, 2.54], "Si109": [-3.65, -1.18, 0.02], "Si127": [2.48, -1.21, 2.69], "Si90": [-2.5, 1.24, -2.66], "Si107": [3.67, 1.19, 0.03], "Si130": [-2.44, 1.25, 2.72], "Si87": [2.46, -1.27, -2.69], "Si110": [-1.31, 3.66, 0.02], "Ge106": [1.28, -3.67, -0.01], "Ge72": [-0.61, 1.79, -4.02]}}, "change of HSE06's formation energy in a cell of twice the area, eV": 0.01, "higher_forms_without_the_electronic_search": {"r²SCAN": [{"eV_higher": 0.05, "net_spin_moment_mu_B": 0}, {"eV_higher": 0.14, "net_spin_moment_mu_B": 0}]}}, {"charge": "−1", "formation_energy_eV": {"HSE06": 4.78, "HISS": 5.53, "r²SCAN": 4.37}, "in_HSE06": {"net_spin_moment_mu_B": 1, "atoms": [{"atom": "Si117", "bonds_angstrom": {"Si127": 2.383, "Ge106": 2.433, "Si121": 2.523}, "bond_angles_degrees": [96.8, 97.9, 106.2], "iao_charge": 0.05, "iao_charge_in_the_clean_stack": 0.02}, {"atom": "Si112", "bonds_angstrom": {"Si130": 2.347, "Si110": 2.353, "Si122": 2.4}, "bond_angles_degrees": [103.3, 103.3, 103.3], "iao_charge": -0.19, "iao_charge_in_the_clean_stack": 0.0}, {"atom": "Si97", "bonds_angstrom": {"Si107": 2.391, "Si87": 2.396, "Si82": 2.5}, "bond_angles_degrees": [97.0, 98.0, 108.0], "iao_charge": 0.03, "iao_charge_in_the_clean_stack": 0.0}, {"atom": "Si92", "bonds_angstrom": {"Si109": 2.336, "Si90": 2.348, "Si81": 2.4}, "bond_angles_degrees": [104.4, 105.0, 105.6], "iao_charge": -0.14, "iao_charge_in_the_clean_stack": 0.0}], "distances_across_the_defect_angstrom": {"Si117–Si97": 2.77, "Si117–Si112": 3.46, "Si112–Si92": 3.5, "Si112–Si97": 3.51, "Si117–Si92": 3.51, "Si97–Si92": 3.53}, "largest_move_of_a_host_atom_angstrom": {"within 5 Å": 0.55, "beyond": 0.22}, "hirshfeld_spins": {"Si92": 0.27, "Si112": 0.19, "Si81": 0.05, "Si122": 0.05}, "hyperfine_couplings_MHz": [{"atom": "Si92", "isotope": "Si-29", "isotropic": -355.4, "principal_values": [-419.9, -324.7, -321.6]}, {"atom": "Si112", "isotope": "Si-29", "isotropic": -294.8, "principal_values": [-337.0, -275.4, -272.1]}, {"atom": "Si122", "isotope": "Si-29", "isotropic": -39.4, "principal_values": [-50.1, -34.8, -33.1]}, {"atom": "Si81", "isotope": "Si-29", "isotropic": -37.5, "principal_values": [-48.0, -33.3, -31.2]}], "localised_orbitals": [{"eV": 0.01, "spin": "up", "filling": 1.0, "share_on_the_near_atoms": 0.52, "largest_shares": {"Si92": 0.09, "Si112": 0.09, "Si97": 0.06, "Si117": 0.05}}, {"eV": 0.23, "spin": "down", "filling": 1.0, "share_on_the_near_atoms": 0.61, "largest_shares": {"Si112": 0.16, "Si92": 0.11, "Si97": 0.06, "Si117": 0.05}}, {"eV": 0.33, "spin": "up", "filling": 1.0, "share_on_the_near_atoms": 0.58, "largest_shares": {"Si112": 0.18, "Si92": 0.16, "Si122": 0.04, "Si81": 0.04}}, {"eV": 1.03, "spin": "down", "filling": 0.0, "share_on_the_near_atoms": 0.63, "largest_shares": {"Si92": 0.21, "Si112": 0.15, "Si81": 0.05, "Si122": 0.04}}], "included_correction_for_periodic_images_eV": 0.05, "near_atoms_angstrom": {"Si117": [0.8, -1.47, 1.0], "Si97": [1.7, 0.24, -0.98], "Si112": [-0.62, 1.68, 1.22], "Si92": [-1.74, -0.54, -1.24], "Si82": [1.15, 2.18, -2.46], "Si121": [-1.07, -2.24, 2.52], "Si122": [1.16, 2.45, 2.64], "Si81": [-1.24, -2.4, -2.67], "Si127": [2.47, -1.16, 2.66], "Si109": [-3.63, -1.19, -0.03], "Si107": [3.64, 1.19, 0.04], "Si87": [2.43, -1.28, -2.68], "Si90": [-2.51, 1.17, -2.66], "Ge106": [1.25, -3.64, -0.02], "Si130": [-2.38, 1.3, 2.72], "Si110": [-1.29, 3.63, 0.08], "Ge72": [-0.63, 1.75, -4.01]}}, "change of HSE06's formation energy in a cell of twice the area, eV": 0.02, "higher_forms_without_the_electronic_search": {"r²SCAN": [{"eV_higher": 0.05, "net_spin_moment_mu_B": 1}, {"eV_higher": 0.11, "net_spin_moment_mu_B": 1}]}}, {"charge": "−2", "formation_energy_eV": {"HSE06": 5.39, "HISS": 6.47, "r²SCAN": 4.77}, "in_HSE06": {"net_spin_moment_mu_B": 0, "atoms": [{"atom": "Si117", "bonds_angstrom": {"Si112": 2.576, "Si97": 2.622}, "bond_angles_degrees": [88.5], "iao_charge": 0.12, "iao_charge_in_the_clean_stack": 0.02}, {"atom": "Si112", "bonds_angstrom": {"Si130": 2.356, "Si122": 2.364, "Si110": 2.424, "Si117": 2.576}, "bond_angles_degrees": [101.3, 101.3, 106.5, 106.7, 108.5, 131.1], "iao_charge": -0.08, "iao_charge_in_the_clean_stack": 0.0}, {"atom": "Si97", "bonds_angstrom": {"Si107": 2.368, "Si87": 2.38, "Si82": 2.42, "Si117": 2.622}, "bond_angles_degrees": [99.7, 101.2, 107.4, 109.6, 109.8, 128.1], "iao_charge": -0.08, "iao_charge_in_the_clean_stack": 0.0}, {"atom": "Si92", "bonds_angstrom": {"Si109": 2.347, "Si81": 2.376, "Si90": 2.431}, "bond_angles_degrees": [100.5, 102.2, 107.4], "iao_charge": -0.09, "iao_charge_in_the_clean_stack": 0.0}, {"atom": "Ge106", "bonds_angstrom": {"Si96": 2.414, "Si94": 2.42, "Si113": 2.476}, "bond_angles_degrees": [99.7, 100.4, 106.1], "iao_charge": -0.23, "iao_charge_in_the_clean_stack": -0.09}, {"atom": "Si121", "bonds_angstrom": {"Si132": 2.37, "Ge111": 2.409, "Si136": 2.45}, "bond_angles_degrees": [97.6, 102.0, 108.1], "iao_charge": -0.06, "iao_charge_in_the_clean_stack": 0.02}, {"atom": "Si127", "bonds_angstrom": {"Si114": 2.363, "Si137": 2.367, "Si134": 2.463}, "bond_angles_degrees": [100.4, 102.2, 107.6], "iao_charge": -0.09, "iao_charge_in_the_clean_stack": 0.0}], "distances_across_the_defect_angstrom": {"Si117–Si112": 2.58, "Si117–Si97": 2.62, "Si117–Si92": 2.65, "Si97–Si92": 3.6, "Si112–Si97": 3.63, "Si112–Si92": 3.63}, "new_bonds_angstrom": {"Si97–Si117": 2.62, "Si112–Si117": 2.58}, "broken_bonds_angstrom": {"Ge106–Si117": 2.84, "Si117–Si121": 2.67, "Si117–Si127": 2.67}, "largest_move_of_a_host_atom_angstrom": {"within 5 Å": 1.29, "beyond": 0.26}, "localised_orbitals": [{"eV": 0.47, "spin": "both", "filling": 1.0, "share_on_the_near_atoms": 0.5, "largest_shares": {"Ge106": 0.12, "Si121": 0.09, "Si97": 0.07, "Si112": 0.06}}, {"eV": 0.51, "spin": "both", "filling": 1.0, "share_on_the_near_atoms": 0.51, "largest_shares": {"Si127": 0.12, "Si92": 0.1, "Ge106": 0.06, "Si117": 0.05}}], "included_correction_for_periodic_images_eV": 0.18, "near_atoms_angstrom": {"Si117": [0.27, -0.77, 0.72], "Si92": [-1.64, -0.76, -1.12], "Si97": [1.78, 0.36, -1.1], "Si112": [-0.52, 1.58, 1.42], "Si121": [-1.12, -2.19, 2.49], "Si127": [2.25, -1.05, 2.48], "Ge106": [1.13, -3.39, 0.06], "Si82": [1.25, 2.23, -2.54], "Si90": [-2.38, 1.06, -2.55], "Si110": [-1.2, 3.5, 0.1], "Si109": [-3.64, -1.28, -0.01], "Si81": [-1.23, -2.5, -2.69], "Si87": [2.47, -1.27, -2.7], "Si107": [3.68, 1.24, 0.0], "Si130": [-2.41, 1.27, 2.79], "Si122": [1.21, 2.51, 2.74], "Ge72": [-0.59, 1.73, -4.0], "Si137": [1.85, 0.67, 4.06], "Si132": [-1.86, -0.6, 4.09], "Si114": [4.28, -0.57, 1.39], "Si94": [3.06, -3.11, -1.37], "Si96": [-0.61, -4.33, -1.34], "Ge111": [-3.06, -3.11, 1.4], "Si134": [2.95, -2.92, 3.92], "Si136": [-0.6, -4.12, 3.91], "Si113": [1.79, -5.42, 1.31]}}, "change of HSE06's formation energy in a cell of twice the area, eV": 0.0, "higher_forms_without_the_electronic_search": {"HSE06": [{"eV_higher": 0.13, "net_spin_moment_mu_B": 0, "new_bonds_angstrom": {"Si97–Si117": 2.62}, "broken_bonds_angstrom": {"Si87–Si97": 2.73, "Si97–Si107": 2.7}}], "r²SCAN": [{"eV_higher": 0.13, "net_spin_moment_mu_B": 0, "new_bonds_angstrom": {"Si97–Si117": 2.63}, "broken_bonds_angstrom": {"Si87–Si97": 2.73, "Si97–Si107": 2.7}}, {"eV_higher": 0.17, "net_spin_moment_mu_B": 0, "broken_bonds_angstrom": {"Si81–Si92": 2.69, "Si90–Si92": 2.66}}, {"eV_higher": 0.22, "net_spin_moment_mu_B": 0, "broken_bonds_angstrom": {"Si110–Si112": 2.68}}]}}], "charges_tried_and_not_held": {"r²SCAN": {"−3": "an electron lay in the stack's own empty states, wholly or in part", "−4": "an electron lay in the stack's own empty states, wholly or in part"}}, "agreement_of_the_functionals": {"formation_energies_of_one_sign": "5 of 5"}, "run_times": ["r²SCAN relaxation in our DFT code, 69 runs (239 to 240 atoms): 57 to 1,506 s each on 16 vCPUs (AMD EPYC, AMD EPYC 9755, Intel Xeon, Intel Xeon 6975P-C).", "search of the defect's forms with the learned potential PET-MAD, 2 runs (239 atoms): 281 to 303 s each on 16 vCPUs (AMD EPYC, Intel Xeon).", "r²SCAN single point with a search for lower states in our DFT code, 6 runs (239 to 240 atoms): 108 to 604 s each on 16 vCPUs (AMD EPYC, Intel Xeon, Intel Xeon 6975P-C).", "r²SCAN rough single points on the proposed forms in our DFT code, 8 runs (239 atoms): 66 to 319 s each on 16 vCPUs (AMD EPYC, AMD EPYC 9755, Intel Xeon).", "relaxations with a learned potential, and not DFT, 10 runs (239 atoms): 5 to 12 s each on one shared H100.", "HSE06 relaxation in our DFT code (240 atoms): 16 s on one H200.", "HSE06 single point with a search for lower states in our DFT code (240 atoms): 34 s on one H200.", "HSE06 relaxation in our DFT code, 5 runs (239 atoms): 283 to 678 s each on 16 vCPUs (AMD EPYC, Intel Xeon).", "HSE06 relaxation in our DFT code, 4 runs (239 atoms): 519 to 1,616 s each on 32 vCPUs (AMD EPYC, Intel Xeon).", "HSE06 single point with a search for lower states in our DFT code, 8 runs (239 atoms): 38 to 74 s each on one H100.", "HISS single point with a search for lower states in our DFT code, 5 runs (239 atoms): 768 to 1,122 s each on 32 vCPUs (AMD EPYC, Intel Xeon).", "HISS single point with a search for lower states in our DFT code (240 atoms): 56 s on one H200.", "TASK single point with a search for lower states in our DFT code, 5 runs (239 to 240 atoms): 107 to 377 s each on 16 vCPUs (AMD EPYC).", "TASK single point with a search for lower states in our DFT code (239 atoms): 17 s on one H100.", "HSE06 single point with a search for lower states in our DFT code, 4 runs (239 atoms): 797 to 1,660 s each on 32 vCPUs (AMD EPYC).", "HSE06 relaxation in our DFT code, 6 runs (479 to 480 atoms): 31 to 91 s each on one H100."]}